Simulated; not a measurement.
{"formula": "Y6MgSi2Se14", "space_group": "P3", "property": "relaxed structure and formation energy", "method": {"name": "r²SCAN", "program": "dft", "known_error": "On compounds other than oxides and halides in our tests, it missed measured formation enthalpies by 0.06 eV per atom and volumes by 1.6% on average. Its competing phases and elements may have used any of our builds. Put on one zero, their energies agreed within 0.13 meV per atom in nine of ten, but about one magnetic run in fifty ended in another state."}, "notes": ["A learned potential took the relaxation's first steps, and DFT finished it. No distortion of lower symmetry was looked for, except any that an order of spins or orbitals brings, so the crystal may be unstable against one.", "The hull is built from a list of measured and predicted phases of these elements, in the same method. Most of those were relaxed by a learned potential and then loosely by DFT, which in a few left the potential's cell as it was.", "In our tests the cohesive energies of 22 transition metals missed by 0.4 eV per atom on average, and a compound carries its elements' errors in proportion.", "A label such as Y1 counts that element's sites, in the structure's order.", "Our list of phases has no other structure of this formula, so none was compared.", "The gap in r²SCAN is typically 20 to 30% too narrow, by our tests."], "structure": {"cell": {"a": 10.277, "c": 6.047}, "sites": [["Y", "3d", 0.137, 0.3578, 0], ["Y", "3d", 0.3602, 0.2229, 0.5044], ["Mg", "1a", 0, 0, 0.2978], ["Si", "1b", "1/3", "2/3", 0.4116], ["Si", "1c", "2/3", "1/3", 0.919], ["Se", "1b", "1/3", "2/3", 0.7848], ["Se", "1c", "2/3", "1/3", 0.2916], ["Se", "3d", 0.0981, 0.2533, 0.543], ["Se", "3d", 0.1005, 0.5779, 0.2598], ["Se", "3d", 0.2521, 0.1523, 0.0576], ["Se", "3d", 0.5221, 0.1007, 0.7666]], "relaxed_in": "r²SCAN", "before_relaxation": {"source": "a guess, made by putting other elements into another crystal's structure, and relaxing or resizing it with learned potentials", "space_group": "P3", "cell": {"a": 10.374, "c": 5.894}, "sites": [["Y", "3d", 0.1295, 0.3566, 0], ["Y", "3d", 0.3576, 0.2285, 0.5034], ["Mg", "1a", 0, 0, 0.2739], ["Si", "1b", "1/3", "2/3", 0.4094], ["Si", "1c", "2/3", "1/3", 0.915], ["Se", "1b", "1/3", "2/3", 0.7878], ["Se", "1c", "2/3", "1/3", 0.2934], ["Se", "3d", 0.0916, 0.2528, 0.5179], ["Se", "3d", 0.1031, 0.5833, 0.2553], ["Se", "3d", 0.2524, 0.1587, 0.0333], ["Se", "3d", 0.5191, 0.1028, 0.7602]]}}, "values": {"formation_energy_eV_per_atom": -1.681, "energy_above_hull_meV_per_atom": 20, "cohesive_energy_eV_per_atom": 4.77, "band_gap_eV": 2.29, "gap_is_direct": false, "least_direct_gap_eV": 2.44, "density_g_per_cm3": 5.16, "volume_Å3_per_atom": 24.04, "magnetic_order": "none", "dimensions_of_bonding": 3, "is_polar": true, "nearest_neighbours_Å": {"Si–Se": 2.25, "Mg–Se": 2.69, "Y–Se": 2.85}, "neighbours": {"Y1": "8 Se at 2.85 to 3.42 Å", "Y2": "8 Se at 2.87 to 3.48 Å and 1 Mg at 3.47 Å", "Mg": "6 Se (3 at 2.69 and 3 at 2.71 Å) [MgSe₆ octahedron, angles 86 to 94°]", "Si1 and Si2": "4 Se at 2.25 to 2.28 Å [SiSe₄ tetrahedron, angles 105 to 114°]", "Se1, Se2, Se4 and Se6": "1 Si at 2.25 to 2.28 Å and 3 Y at 2.92 to 3.18 Å", "Se3 and Se5": "1 Mg at 2.69 to 2.71 Å and 4 Y (3 at 2.85 to 2.92 and 1 at 3.42 to 3.48 Å)"}, "shortest_distances_of_other_pairs_Å": {"Y–Si": 3.73}, "lowest_mixture_of_other_formulas": [{"formula": "Y2Se3", "space_group": "Fddd", "share_of_atoms": 0.652, "formation_energy_eV_per_atom": -2.198, "structure_is_from": "the Materials Project"}, {"formula": "SiSe2", "space_group": "P2_1/c", "share_of_atoms": 0.196, "formation_energy_eV_per_atom": -0.526, "structure_is_by_analogy": true}, {"formula": "Mg2SiSe4", "space_group": "Pnma", "share_of_atoms": 0.152, "formation_energy_eV_per_atom": -1.085, "structure_is_from": "the Materials Project"}], "energy_above_that_mixture_meV_per_atom": 20}, "notes_on_the_results": {"notes": ["Through its 8 Se, each Y shares faces with 2 Y and 1 Mg, edges with 4 Y and 1 Si, and corners with 6 Y, 1 Mg and 2 Si. Through its 6 Se, Mg shares faces with 6 Y, and corners with 6 Y. Through its 4 Se, each Si shares edges with 3 Y, and corners with 6 Y.", "The formation energy is relative to hcp Y (ferromagnetic in r²SCAN, unlike the real metal; the moments lower that metal by about 40 meV per Y atom), hcp Mg, diamond Si and trigonal Se.", "The SiSe₂ in the mixture lies 9 meV per atom below a measured form, which is in space group Ibam (COD 2107125).", "No moments survive from a start with parallel spins.", "The band gap is indirect, from a point near k = (0, 0, 0.05) to K. The least direct gap lies at K. Here k is in the reciprocal axes of the conventional cell."]}, "run_times": {"relaxation_and_ground_state": ["The learned potential PET-MAD, first guess at the structure, which DFT may not use (23 atoms): 11 s on 4 vCPUs (AMD EPYC).", "r²SCAN single point (23 atoms, 24 k-points, spin-polarised): 45 s on 4 vCPUs (AMD EPYC).", "r²SCAN single point (23 atoms, 72 k-points): 20 s on 16 vCPUs (AMD EPYC).", "r²SCAN relaxation (23 atoms, 24 k-points, 8 steps): 22 s on 16 vCPUs (AMD EPYC).", "r²SCAN single point with band energies, 2 runs (23 atoms, 24 k-points): 24 s (bands at 33 k-points) and 43 s (bands at 54 k-points) on 16 vCPUs (AMD EPYC).", "r²SCAN single point with band energies (23 atoms, 24 k-points, bands at 9 k-points): 29 s on 4 vCPUs (AMD EPYC).", "Together these used 35 vCPU-minutes."]}}